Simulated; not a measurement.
{"material": "amorphous Hf₇₃Zr₂₀La₇ oxide", "family": "amorphous high-κ oxides", "design": {"base": "Hf", "second": "Zr", "second_percent": 20, "third": "La", "third_percent": 7, "fourth": null, "fourth_percent": 0, "nitrogen": 0}, "nominal_atomic_percent": {"Hf": 24.62, "La": 2.36, "O": 66.27, "Zr": 6.75}, "method": "One cell of this glass, which learned potentials quenched from the melt and DFT then relaxed. One cell's values scatter about the glass's. Springs kept the hot anions from pairing. So fast a quench leaves more disorder than a real glass has, and the composition may really crystallise or unmix. VASP then calculated the cells in r²SCAN+rVV10 at one k-point, without spin. A cell counts as relaxed if no force is over 0.15 eV/Å. A learned potential proposes how the ions follow a strain or a field, and directions in which it slides are pinned. That can leave one cell's modulus a fifth too high. The moduli are Voigt's averages, an upper bound. Neighbours are counted within 1.32 times the cation's usual distance to its three nearest anions, and their means are over the cations. The mean bond length averages each kind of bond's median. The formation energy is from the elements' crystals and molecules, whose runs had their own cutoff and k-meshes, with no correction. The electrons' responses are plain r²SCAN's. The spectrum is of independent electrons on a finer mesh, with the empty bands raised by HSE06's shift. Tauc's line is fitted where α is 30,000 to 200,000 per cm, and no gap is given where it ends well below the cells' lowest transitions. The index is at 633 nm, from ε∞ in a finite field, with that spectrum's dispersion.", "check_against_measurements": {"summary": "Against measurements on dense films and bulk glasses of oxides and oxynitrides, this method's mean error, and its root-mean-square error in a change, were: density 1% low and 5% (45 cases); Young's modulus 18% low and 21% (29 cases); index 1% high and 3% (34 cases); dielectric constant κ 3% low and 37% (76 cases); Tauc gap 13% low and 23% (31 cases, and 1 with no value). Over amorphous materials of all sorts, they were 1% high and 2% for 50 bond lengths, and 1% high and 13% for 53 coordination numbers. No formation energy or thermal conductivity was compared.", "properties": {"density": {"bar": "met", "least_change_taken_as_resolved": "12%"}, "Young's modulus": {"bar": "missed, with an error in a change of 21% (23% among films), against a bar of 11% and 64% for predicting no change", "least_change_taken_as_resolved": "26%"}, "refractive index": {"bar": "missed, with an error in a change of 4.1% among films, against a bar of 3.5% and 19% for predicting no change", "least_change_taken_as_resolved": "7%"}, "dielectric constant κ": {"bar": "missed, with an error in a change of 37% (45% among films), against a bar of 15% and 90% for predicting no change", "least_change_taken_as_resolved": "57%"}, "Tauc gap": {"bar": "missed, with an error in a change of 23%, against a bar of 9% and 39% for predicting no change", "least_change_taken_as_resolved": "26%"}, "mean bond length": {"bar": "missed, with an error in a change of 2.7% among films, against a bar of 2% and 22% for predicting no change", "least_change_taken_as_resolved": "4%"}, "mean coordination number": {"bar": "missed, with an error in a change of 13% (15% among films), against a bar of 10% and 69% for predicting no change", "least_change_taken_as_resolved": "17%"}}}, "atoms_in_the_cell": {"Hf": 24, "La": 4, "O": 66, "Zr": 6}, "density_g_per_cm3": 8.091, "youngs_modulus_gpa": 130.7, "mean_coordination": 6.382, "mean_bond_length_angstrom": 2.166, "formation_energy_ev_per_atom": -3.746, "static_dielectric_constant": 20.619, "refractive_index": 2.073, "tauc_gap_ev": 5.498, "bulk_modulus_gpa": 112.198, "shear_modulus_gpa": 50.044, "electronic_dielectric_constant": 4.175, "hse06_gap_between_levels_at_gamma_ev": 5.486, "failures": [], "structure_from_the_learned_potential": {"cubic_cell_side_angstrom": 11.016, "positions_angstrom": {"Hf": [[1.934, 4.275, 8.957], [9.523, 4.835, 10.861], [3.939, 8.926, 0.697], [6.684, 3.204, 2.093], [4.061, 6.853, 8.609], [8.855, 1.145, 10.871], [1.395, 6.887, 0.448], [3.779, 1.311, 7.044], [4.52, 8.001, 3.558], [1.174, 3.243, 1.022], [8.615, 8.229, 3.706], [9.226, 8.819, 7.111], [4.304, 4.834, 5.978], [3.691, 1.442, 10.821], [0.918, 10.94, 0.711], [8.952, 8.603, 11.006], [9.953, 5.602, 6.968], [1.224, 8.963, 3.413], [6.389, 7.265, 5.978], [7.457, 6.748, 9.045], [0.821, 0.73, 8.223], [8.731, 1.366, 7.526], [1.485, 8.867, 6.856], [9.825, 4.549, 3.707]], "La": [[6.116, 10.117, 9.1], [9.657, 0.815, 3.485], [3.607, 1.856, 3.494], [6.265, 3.283, 9.191]], "O": [[3.21, 9.321, 2.724], [7.911, 1.419, 1.782], [7.674, 10.439, 0.152], [4.236, 8.479, 9.805], [4.57, 1.5, 8.997], [8.277, 3.238, 10.872], [5.263, 2.075, 1.089], [6.329, 5.209, 5.694], [10.773, 7.5, 6.733], [2.406, 10.67, 7.406], [2.386, 7.675, 7.948], [1.841, 8.94, 0.537], [6.813, 8.133, 10.555], [1.908, 5.181, 1.338], [10.865, 10.006, 7.517], [2.045, 2.379, 7.885], [2.751, 4.029, 5.099], [2.393, 1.343, 1.375], [10.324, 9.177, 4.21], [8.025, 10.521, 7.294], [1.943, 3.359, 2.873], [8.208, 6.829, 7.0], [4.506, 6.761, 6.594], [10.67, 1.668, 6.747], [8.069, 6.21, 10.984], [7.501, 1.221, 9.288], [6.519, 7.201, 3.587], [4.78, 10.726, 0.26], [5.021, 2.899, 6.431], [7.614, 3.029, 7.41], [10.74, 1.66, 0.889], [10.061, 1.183, 9.184], [8.343, 8.035, 1.768], [0.589, 4.482, 7.373], [3.577, 4.794, 7.885], [5.52, 0.385, 3.66], [8.864, 8.416, 9.002], [0.509, 5.087, 4.718], [10.338, 4.368, 1.717], [2.195, 8.605, 5.057], [7.794, 10.239, 3.361], [2.732, 3.216, 10.559], [9.072, 4.337, 5.723], [1.202, 7.161, 2.601], [9.214, 6.398, 3.932], [2.452, 1.512, 5.442], [0.329, 4.149, 10.265], [1.891, 0.486, 10.014], [2.465, 6.076, 9.896], [5.697, 9.021, 1.976], [5.608, 3.207, 3.778], [10.738, 2.646, 4.23], [6.19, 8.038, 7.912], [10.523, 7.022, 0.007], [8.138, 3.429, 3.514], [6.353, 4.969, 1.436], [4.384, 7.095, 1.426], [7.908, 1.319, 5.405], [5.328, 0.09, 6.742], [5.824, 5.625, 9.147], [7.833, 8.799, 5.529], [9.129, 5.325, 8.814], [0.703, 10.767, 2.693], [3.798, 6.172, 4.106], [10.154, 10.209, 0.165], [5.324, 8.903, 5.132]], "Zr": [[6.605, 10.607, 5.244], [2.076, 5.334, 3.427], [0.987, 3.055, 5.748], [6.421, 10.909, 1.852], [7.137, 3.345, 5.379], [6.526, 6.948, 1.361]]}}, "structure_relaxed_by_dft": {"cubic_cell_side_angstrom": 10.976, "positions_angstrom": {"Hf": [[1.951, 4.271, 8.909], [9.5, 4.84, 10.796], [3.912, 8.903, 0.689], [6.658, 3.21, 2.039], [4.087, 6.834, 8.556], [8.828, 1.133, 10.844], [1.404, 6.845, 0.432], [3.767, 1.296, 7.012], [4.469, 7.997, 3.571], [1.18, 3.248, 1.015], [8.606, 8.204, 3.715], [9.205, 8.788, 7.095], [4.296, 4.816, 5.917], [3.673, 1.431, 10.777], [0.91, 10.912, 0.709], [8.907, 8.559, 0.007], [9.92, 5.581, 6.869], [1.227, 8.933, 3.381], [6.39, 7.214, 5.93], [7.445, 6.714, 9.009], [0.822, 0.712, 8.185], [8.701, 1.369, 7.509], [1.49, 8.821, 6.796], [9.774, 4.529, 3.7]], "La": [[6.091, 10.074, 9.072], [9.619, 0.82, 3.476], [3.592, 1.882, 3.485], [6.235, 3.278, 9.189]], "O": [[3.191, 9.329, 2.698], [7.876, 1.407, 1.779], [7.648, 10.383, 0.168], [4.209, 8.464, 9.755], [4.546, 1.506, 8.953], [8.226, 3.243, 10.883], [5.248, 2.07, 1.055], [6.326, 5.176, 5.666], [10.758, 7.476, 6.706], [2.406, 10.623, 7.355], [2.399, 7.64, 7.888], [1.81, 8.91, 0.54], [6.772, 8.103, 10.538], [1.957, 5.161, 1.341], [10.839, 9.961, 7.5], [2.035, 2.371, 7.84], [2.722, 4.019, 5.077], [2.376, 1.356, 1.37], [10.31, 9.156, 4.238], [8.012, 10.482, 7.282], [1.867, 3.348, 2.891], [8.193, 6.805, 6.975], [4.506, 6.738, 6.535], [10.627, 1.634, 6.708], [8.052, 6.206, 10.95], [7.483, 1.217, 9.274], [6.481, 7.172, 3.602], [4.774, 10.688, 0.257], [4.989, 2.859, 6.337], [7.552, 3.003, 7.388], [10.695, 1.673, 0.881], [10.041, 1.193, 9.161], [8.346, 7.942, 1.788], [0.576, 4.468, 7.366], [3.598, 4.767, 7.837], [5.499, 0.397, 3.657], [8.821, 8.387, 8.983], [0.476, 5.081, 4.753], [10.307, 4.398, 1.715], [2.243, 8.539, 4.998], [7.764, 10.179, 3.344], [2.735, 3.209, 10.506], [9.028, 4.244, 5.713], [1.156, 7.129, 2.583], [9.162, 6.375, 4.1], [2.428, 1.496, 5.409], [0.361, 4.18, 10.234], [1.899, 0.467, 9.973], [2.489, 6.061, 9.849], [5.658, 8.978, 1.981], [5.574, 3.23, 3.725], [10.669, 2.654, 4.216], [6.162, 7.981, 7.892], [10.492, 6.985, 10.964], [8.097, 3.431, 3.465], [6.258, 4.96, 1.367], [4.32, 7.078, 1.431], [7.894, 1.303, 5.385], [5.316, 0.069, 6.743], [5.801, 5.603, 9.136], [7.813, 8.771, 5.52], [9.107, 5.296, 8.762], [0.696, 10.741, 2.687], [3.791, 6.132, 4.075], [10.108, 10.173, 0.183], [5.305, 8.878, 5.128]], "Zr": [[6.579, 10.559, 5.237], [2.047, 5.325, 3.429], [0.975, 3.044, 5.743], [6.389, 10.869, 1.847], [7.098, 3.305, 5.342], [6.481, 6.927, 1.364]]}}, "run_times": ["melt and quench on the learned potential PET-MAD-S 1.6 (with VASP's single points, to correct its pressure), 6 runs (100 to 101 atoms): 5,887 to 10,262 s each on 4 vCPUs (AMD EPYC).", "r²SCAN+rVV10 relaxation in VASP, 6 runs (100 to 101 atoms): 526 to 3,192 s each on 16 vCPUs (AMD EPYC).", "r²SCAN response to a field in VASP, 4 runs (100 to 101 atoms): 1,497 to 3,892 s each on 16 vCPUs (AMD EPYC, Intel Xeon).", "r²SCAN+rVV10 force constants in VASP, 4 runs (100 to 101 atoms): 859 to 1,327 s each on 16 vCPUs (AMD EPYC, Intel Xeon).", "r²SCAN+rVV10 elastic constants in VASP, 6 runs (100 to 101 atoms): 915 to 2,142 s each on 16 vCPUs (AMD EPYC).", "HSE06 levels in VASP, 4 runs (100 to 101 atoms): 380 to 480 s each on 16 vCPUs (AMD EPYC).", "r²SCAN optical spectrum in VASP, 4 runs (100 to 101 atoms): 796 to 1,378 s each on 16 vCPUs (AMD EPYC, Intel Xeon)."]}